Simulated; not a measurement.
{"formula": "Cs2CdVBr6", "space_group": "Fm-3m", "property": "refractive index and optical absorption", "method": {"name": "r²SCAN+U+rVV10 by independent particles, moved to HSE06's gap, without excitons, local fields, phonons or spin–orbit coupling", "program": "dft", "known_error": "We have no test on magnets, and in our tests on 54 other crystals with direct gaps over 1.2 eV, it missed the refractive index measured below the gap by 3% on average."}, "notes": ["In a magnet one shift for all transitions is crude, and those within an ion's own shell, which colour many such crystals, are missing.", "HSE06 can hold up moments and open a false gap in a compound that is really a metal, as many with one d electron or a mixed valence are.", "The onsets share the error of HSE06's gap. In our tests on 44 magnetic insulators of 3d metals, HSE06 missed the measured gap, mostly an edge of absorption, by 0.7 eV on average, and was usually too wide.", "The remaining notes are on the crystal's structure and ground state.", "In our tests on five chlorides and bromides, the gap in r²SCAN with a U was up to 1.5 eV too narrow.", "r²SCAN+U+rVV10 can choose the wrong magnetic order, or give one to a crystal that really has none."], "caution": "Some of these results are doubtful; see the notes after them.", "values": {"refractive_index_at_long_wavelengths": 1.89, "electronic_permittivity": 3.58, "refractive_index_at_589_nm": 1.94, "abbe_number": null, "onset_of_direct_absorption_at_1_per_μm_eV": 3.92, "onset_above_band_gap_eV": 1.53, "onset_of_direct_absorption_at_10_per_μm_eV": 4.38, "direct_absorption_at_589_nm_per_μm": 0, "efficiency_of_an_ideal_solar_cell_0.5_μm_thick_by_direct_absorption_percent": 0.7}, "structure": {"cell": {"a": 10.813}, "sites": [["Cs", "8c", 0.25, 0.25, 0.25], ["Cd", "4a", 0, 0, 0], ["V", "4b", 0.5, 0.5, 0.5], ["Br", "24e", 0.2543, 0, 0]], "relaxed_in": "r²SCAN+U+rVV10 (U = 1 eV on V)", "starting_structure": "a calculated one from the Alexandria database"}, "ground_state": {"method": "r²SCAN+U+rVV10", "program": "dft", "energy_above_hull_meV_per_atom": 46, "magnetic_order": "antiferromagnetic"}, "notes_on_the_results": {"notes": ["Every transition is moved up by 0.70 eV, which makes the least direct gap 2.51 eV, as in HSE06. The band gap in HSE06 is 2.39 eV, and without phonons nothing is absorbed between the two.", "The transition across r²SCAN+U+rVV10's least direct gap is forbidden or nearly so: its Kane energy 2|p|²/m is under 0.01 eV. The first transition at that point whose mean Kane energy is 1 eV or more lies 1.39 eV higher.", "Direct absorption that is under 1 per μm, but can still matter in a thick piece, begins at the least direct gap of 2.51 eV.", "Up to 10 eV, the mean ε₂, smoothed by 0.1 eV, has peaks of 1.9 at 4.7 eV, 4.8 at 6.6 eV, 4.7 at 8.5 eV and 4.3 at 9.5 eV.", "The index rises by 0.0389 from 656 to 486 nm, for an Abbe number of 24.2, which doesn't count, since the crystal absorbs at or near those wavelengths.", "Sunlight (AM1.5G) offers 7.7 mA/cm² above the band gap of 2.39 eV, of which a film 500 nm thick on a mirror, with no reflection at its front, absorbs 0.4 by direct transitions. With only the radiative loss of a perfect absorber with that gap, a film's efficiency would be 0.7%.", "The order of its spins splits polarisations that the given structure makes alike, so the spread of the onsets is unsure, and the birefringence may owe something to that order.", "The remaining notes are on the crystal's structure and ground state.", "The spins lie 7.6 Å or more apart and hardly couple, so they would be paramagnetic at all but the lowest temperatures."]}, "run_times": {"this_property": ["HSE06 single point with band energies (20 atoms, 18 k-points, bands at 5 k-points, spin-polarised): 70 s on 16 vCPUs (Intel Xeon).", "r²SCAN+U+rVV10 single point with independent-particle optics (20 atoms, 64 k-points, 213 bands, k·p interpolation between the k-points, spin-polarised): 2.0 min on 16 vCPUs (Intel Xeon).", "r²SCAN+U+rVV10 single point with independent-particle optics (20 atoms, 64 k-points, 1 k-point for the optics, 49 empty bands, spin-polarised): 53 s on 16 vCPUs (Intel Xeon).", "Together these used 65 vCPU-minutes."]}}